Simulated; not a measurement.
{"step": "CH3C(CH2)NC* → CH3C(CH)NC* + H*", "face": "Ni(111)", "about": "Part of a network of reactions for the thermal atomic layer deposition of Ni on itself. The slab was cut from the crystal at rev-vdW-DF2's lattice (a = 3.497 Å), and is 6.1 Å thick, with its lowest 50% of atoms held. It's a magnet in rev-vdW-DF2, with up to 0.7 μB on an atom, and the learned potentials that proposed its structures take no spin. In rev-vdW-DF2's tests of this slab with Cl, CO and an adatom, a finer k-mesh than the energies' moved an energy of adsorption by up to 0.01 eV (0.8%), a wider cell (where the site was the same) by 0.007 eV (0.4%), and more held layers by 0.01 eV (0.6%), where the percentages are of those energies' mean size. r²SCAN+rVV10 makes the clean slab a stronger magnet than rev-vdW-DF2 does (0.81 μB an atom against 0.65), and can stand apart on it: counted from CH₄ and H₂, it puts a C atom 0.48 eV higher, against at most 0.13 on the pure metals without spin.", "method": "Plane-wave PAW DFT in our DFT code. rev-vdW-DF2 made the structures and vibrations, from starts that learned potentials proposed, and r²SCAN+rVV10, optB88-vdW and RPBE are single points on those structures. optB88-vdW is close kin to rev-vdW-DF2, so their agreement shows little, and RPBE has no dispersion, so it binds large fragments too weakly. A star marks what is adsorbed. Each fragment is alone in its cell on a clean face, where a film that grows is crowded and rough. Energies are electronic, with no zero-point energy unless they say so. The slab is Ni64, with its lowest 32 atoms held, in a cell of 0.85 nm² by 25 Å, with a dipole correction. Its k-mesh is 2×2 shifted for structures and 3×3 shifted for energies, which are extrapolated from a Gaussian smearing of 0.2 eV. Each energy had a search for lower electronic states. rev-vdW-DF2's also tested for a magnet, and the other methods have spin only where it found one. Wavenumbers are with the slab held still, so by the reduced mass the stretch of a bond to one of its atoms is too low, by up to about half where that atom is much the lighter. Reactants and products are each at their lowest found, and apart, from runs that aren't among those timed here. Atoms count as bonded within 1.22 times the sum of their covalent radii plus 0.1 Å, and hollows of different stacking aren't told apart.", "search": "The learned potential PET-MAD began 18 scans and 40 guesses with the bonds half made, and refined the lowest, which it also tried at 24 other places. Another learned potential climbed from 32 copies of the lowest tops. DFT tried 4 of the lowest paths, and a lower one may exist. Moves between sites and conformers are taken to be faster than the step. One calculator jumped between all these structures, which is the likely cause of any warning on its trajectory's energy.", "known_errors": ["Against 15 barriers of small molecules on Ru, Rh, Ir and NiAl, derived from measurements (three are those of functionals that match molecular beams, one of them RPBE), the mean absolute error was 0.41 eV (46% of the mean size) in rev-vdW-DF2, 0.50 (55%) in r²SCAN+rVV10, 0.35 (39%) in optB88-vdW and 0.16 (18%) in RPBE. On average rev-vdW-DF2 put the 7 from the gas 0.56 eV (77%) too low, the 5 splittings on the surface 0.29 eV (31%) too low and the 3 recombinations 0.28 eV (22%) too high. In rev-vdW-DF2, 29 differences between them of over 0.2 eV (0.87 on average) were 58% off, and 86% had the right sign. So rev-vdW-DF2 missed our pass mark (0.2 eV and 25%, with differences under 50% off and 85% right in sign). RPBE met it. Trends between faces are barely tested. No measured case had a halogen, a precursor or a large ligand, or was on Mo or a silicide.", "A random 162 steps were searched again on PET-MAD alone, about three times as hard and from another seed. In rev-vdW-DF2 its top was over 0.1 eV lower (about 14% of a typical barrier) in 24, and that much higher in 11. Only 10 of the lower ones were converged saddles that lead to the products, and those were at most 0.5 eV lower.", "As a test of the program alone, VASP made r²SCAN+rVV10 single points on the same structures for 1099 steps of smaller fragments without spin. Its barriers differed from our DFT code's by a mean 0.004 eV (0.6% of their mean size), and by at most 0.03."], "outcome": "The top is a saddle that was converged on DFT's forces, with a negative curvature along its mode. DFT relaxations from its two sides gave the structures before and after it. Those could stop at 0.05 eV/Å, so either may be a shelf and no true minimum.", "top_above_the_reactants_eV": {"rev-vdW-DF2": 0.54, "r²SCAN+rVV10": 0.71, "optB88-vdW": 0.58, "RPBE": 0.38, "range": "0.33 eV, 60% of their mean size (0.17 eV without RPBE)"}, "reaction_energy_eV": {"rev-vdW-DF2": -0.11, "r²SCAN+rVV10": -0.12, "optB88-vdW": -0.04, "RPBE": -0.22, "range": "0.18 eV, 147% of their mean size (0.08 eV without RPBE)", "signs": "agree"}, "rates": {"about": "By transition-state theory, at kT/h over the highest in free energy of the top and the two sides, with no tunnelling, diffusion or count of equivalent paths. Where two fragments meet, a constant is per site, and is to be multiplied by both coverages. The adsorbate's atoms vibrate harmonically on a rigid slab, with imaginary modes and those under 50 cm⁻¹ raised to that, which understates the entropy of what is loosely bound.", "°C": [200, 300, 400], "forward": {"rev-vdW-DF2_zero_point_change_to_the_top_eV": -0.15, "rev-vdW-DF2_prefactor_over_the_top_at_300_°C_per_s": "3.2e+13", "log10_rate_constant_per_s": {"rev-vdW-DF2": [9.2, 10.0, 10.6], "r²SCAN+rVV10": [7.4, 8.5, 9.4], "optB88-vdW": [8.9, 9.8, 10.4], "RPBE": [11.0, 11.5, 11.9], "range": [3.6, 3.0, 2.5], "range_without_RPBE": [1.8, 1.5, 1.2]}}, "backward": {"rev-vdW-DF2_zero_point_change_to_the_top_eV": 0.0, "rev-vdW-DF2_prefactor_over_the_top_at_300_°C_per_s": "1.4e+13", "log10_rate_constant_per_s": {"rev-vdW-DF2": [6.1, 7.4, 8.3], "r²SCAN+rVV10": [4.2, 5.8, 6.9], "optB88-vdW": [6.5, 7.7, 8.6], "RPBE": [6.7, 7.9, 8.7], "range": [2.5, 2.1, 1.8], "range_without_RPBE": [2.3, 1.9, 1.7]}}}, "in_rev-vdW-DF2": {"apart": {"CH3C(CH2)NC*": "C to 3 Ni; N to 1 Ni; C to 1 Ni; C to 2 Ni", "CH3C(CH)NC*": "C to 3 Ni (×2); H to 1 Ni", "H*": "H to 3 Ni"}, "along_the_path": {"before": {"eV_against_the_top_on_the_structures_mesh": -0.38, "parting_C4–H5_Å": 1.16, "bonded": "C to 3 Ni; C to 2 Ni; H to 1 Ni"}, "top": {"eV_against_the_top_on_the_structures_mesh": 0.0, "parting_C4–H5_Å": 1.66, "bonded": "C to 3 Ni; C to 2 Ni; H to 1 Ni"}, "after": {"eV_against_the_top_on_the_structures_mesh": -0.6, "parting_C4–H5_Å": 2.79, "bonded": "C to 3 Ni; C to 2 Ni; H to 3 Ni"}}, "at_the_top": {"bonds_to_the_slab_Å": {"C1–Ni(s)": [1.87, 1.89, 1.9], "C4–Ni(s)": [1.94, 2.08], "H5–Ni(s)": [1.5]}, "own_bonds_Å": {"C1–N2": 1.29, "N2–C3": 1.34, "C3–C4": 1.45, "C3–C7": 1.5}, "bader_charge_e": -0.62, "bader_charges_e": {"C1": 0.23, "N2": -1.23, "C3": 0.55, "C4": -0.29, "C7": 0.03}, "work_function_eV": {"clean": 5.33, "with_it": 4.62}, "d_band_centre_of_the_bonded_atoms_when_clean_eV": -1.46, "moment_of_the_cell_μB": {"clean": 41.45, "with_it": 39.44}, "largest_move_of_a_slab_atom_Å": 0.18, "wavenumbers_cm-1": "884i 61 81 126 194 202 252 293 336 408 439 547 563 624 819 870 962 997 1137 1222 1326 1349 1394 1426 1431 1808 2931 2937 2994 3053", "structure_Å": "C1 0.00 0.00 1.24; N2 0.36 -0.43 2.41; C3 0.88 -1.63 2.69; C4 0.99 -2.70 1.72; H5 -0.59 -3.09 1.43; H6 1.25 -3.64 2.23; C7 1.33 -1.88 4.10; H8 0.61 -2.54 4.61; H9 1.39 -0.93 4.65; H10 2.30 -2.38 4.11; Ni(s) -1.32 -0.57 0.05; Ni(s) 1.24 -0.56 -0.08; Ni(s) -0.05 1.54 0.15; Ni(s) -0.04 -2.74 0.07; Ni(s) 2.39 -2.71 0.18"}}, "run_times": ["a search for a fragment's poses with the learned potential PET-MAD (74 atoms): 495 s on 16 vCPUs (AMD EPYC).", "a search for a step's saddles with the learned potential PET-MAD (74 atoms): 1,239 s on 16 vCPUs (Intel Xeon).", "rev-vdW-DF2 search for a saddle and its ends in our DFT code, with the learned potential PET-MAD choosing the steps, 2 runs (74 atoms): 2,056 to 2,340 s each on 16 vCPUs (Intel Xeon).", "rev-vdW-DF2 relaxation of a slab in our DFT code (64 atoms): 78 s on 16 vCPUs (AMD EPYC).", "rev-vdW-DF2 single point on a slab in our DFT code, with a search for lower electronic states, 3 runs (64 to 74 atoms): 123 to 237 s each on 16 vCPUs (AMD EPYC).", "r²SCAN+rVV10 single point on a slab in our DFT code, with a search for lower electronic states, 2 runs (64 to 74 atoms): 719 to 859 s each on 16 vCPUs (AMD EPYC).", "optB88-vdW single point on a slab in our DFT code, with a search for lower electronic states, 2 runs (64 to 74 atoms): 228 to 463 s each on 16 vCPUs (AMD EPYC, Intel Xeon).", "RPBE single point on a slab in our DFT code, with a search for lower electronic states, 2 runs (64 to 74 atoms): 187 to 208 s each on 16 vCPUs (AMD EPYC, Intel Xeon).", "searches for saddles and their ends with a learned potential, and not DFT (74 atoms): 12 s on one shared H100.", "rev-vdW-DF2 force constants of an adsorbate by finite differences in our DFT code, 2 runs (74 atoms): 990 to 1,406 s each on 16 vCPUs (AMD EPYC, Intel Xeon)."]}